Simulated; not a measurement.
{"series": "Guests put into the same voids of amorphous Ta₄N, in which only the guest changes", "guest": "Bi", "host": "amorphous Ta₄N", "what": "One extra Bi atom, put in turn into each cell's roomiest void and the roomiest that lies 4.5 Å or more from that, and the lowest way that was found out of the place in which it comes to rest. That can be the site of a host atom, which it has pushed away. These are single hops, often uphill or with neighbours moving too, and not a path across the film.", "method": "Plane-wave PAW DFT in our DFT code, in neutral cells at the host's own lattice, with a Gaussian smearing of 0.1 eV and no vibrational terms. r²SCAN relaxed the atoms to about 0.025 eV/Å, and ran climbing-image elastic bands to 0.06, at the one k-point (¼, ¼, ¼) and without the program's default test that a top has only one unstable direction. Its energies are single points with a search for lower electronic states, on a shifted 2×2×2 mesh, with a smooth cutoff centred on 510 eV, and are extrapolated to no smearing. PBEsol and RPBE have the same structures, scaled to the host's volume in that functional, with no relaxation or search of their own, so a very low barrier can come out negative. They start from r²SCAN's state, or for a foreign guest from V to Ni afresh, with a moment on it.", "search": "The learned potential PET-MAD-S 1.6 let the guest fall, up to six times, to any lower state that it found within 2 Å or behind a barrier under 0.3 eV. It then pulled it in up to 16 directions until it rested in a well 2 Å or more away, and relaxed up to six of those paths. r²SCAN ran up to four of the lowest. From r²SCAN's start, another learned potential then made bands to up to 32 points around the guest, and r²SCAN ran up to three of the lowest. Where r²SCAN met a lower start, both searches proposed again from there, for up to six rounds in all. r²SCAN's lowest band from the last start that moves the guest 1.8 Å or more is given, with any that ends in a well preferred.", "definitions": "The solution energy is the cell's with the guest, less the host's and that of an atom of the guest's element. Where the host relaxed to a lower state once the guest was taken out, that state is the reference (host_settled_by_eV). The barrier is the path's top over its start, and the top over the element is the sum of those two. Any settling of the glass along the path counts in its top and end. An element's reference is its crystal, relaxed in each functional: rhombohedral Bi. A rate is (kT/h) exp(−barrier/kT), with that prefactor assumed, for a guest that is already at the start. It ignores the hop back, and so is no rate of diffusion. Neighbours lie within 0.45 Å of the sum of the two covalent radii. Charges and volumes are Bader's, and are null where the program warned of unstable basins at or beside the guest, and for Be, whose charges proved erratic. Moments are Hirshfeld's, and in a host that is otherwise no magnet a small one on the cell alone may be an artefact. atoms_near lists those within 3.6 Å of the guest, by their x, y and z from it in Å. band is at the one k-point, and gives each image's distance of the guest from its start in Å, and its energy in eV. Of the other bands, an unfinished one was usually stopped as too high, so its top is no saddle, and one to no well ends under 0.05 eV below its top. band's_warnings are the program's own codes. estimated_change_at_a_relaxed_volume_eV comes from the pressures and the bulk modulus, and isn't included in any value.", "lab_check": "This missed its check. It rests on three loose measurements of Cu's activation energy, with a mark of 25% on average. The last probably includes the energy of solution, and our mean top over the element is 58% under it. We found no value that we could use for amorphous Ta–N, Ta–Si–N, Ti–Si–N, W–N or a carbide. In 32 scored cases in metallic glasses the same barrier was on average 53% off, and too low in all. So these single hops' barriers and rates shouldn't be taken for those of long-range diffusion. No solution energy was checked.", "known_errors": "Sites differ, so in nitrides and carbides a case's mean solution energy has a standard error of about 0.24 eV (34% of its typical size), and its mean barrier one of 0.23 eV (18%). In other hosts those are 0.16 eV (26%) and 0.18 eV (16%). A missed path leaves a barrier too high, and a missed site leaves a solution energy too high and usually its barrier too low. A settling of the glass that no run exposed counts as binding, and leaves a solution energy too low. The later rounds of the search lowered the first round's top by over 0.1 eV in 161 of 791 voids. In 5% of hops the motion across the top is chiefly the host's, so the barrier of the guest's own step may differ. In 15 cases, a search twice as hard from another seed moved 90 solution energies by a mean of 0.24 eV (31% of their mean size): 22 down and 14 up by over 0.1 eV, and at worst by 2.0. It moved 88 barriers by a mean of 0.29 eV (22% of their mean size): 22 down and 24 up by over 0.1 eV, and at worst by 2.5. It moved those 15 cases' mean barriers by a mean of 0.16 eV (12% of their mean size). Going from the one k-point to the mesh moved 1309 barriers of voids and vacancies by a mean of 0.05 eV (5% of their mean size), and a 3×3×3 mesh then moved 16 voids' barriers by a mean of 0.02 eV (1% of their mean size). VASP's r²SCAN, on the same structures, differed from 23 barriers by a mean of 0.005 eV (0.5% of their mean size). The test of a top's order left 13 voids' barriers unchanged, 12 of them in metallic glasses. Three more, in trial cells of nitrides, gave no comparison, as the repeat found a lower start. No larger cell was tried.", "the_host": {"cells": "3 periodic cells with no surface, chosen from four or five for a low energy and no strong Bragg peak, though so small a cell can be partly ordered or demixed. Learned potentials quenched them from the melt (NEP89, under 1 GPa, at about 200 K/ps; PET-MAD-S 1.6 at about 300 K/ps), with springs to keep hot anions from pairing. The learned PET-MAD-S 1.6 annealed each briefly and kept whichever of 650 or more local disturbances, swaps of unlike atoms among them, lowered it, and r²SCAN relaxed it to about zero stress. Such a glass can still settle further, and a deposited film can be more porous, less pure or crystalline.", "atoms_in_a_cell": {"N": 20, "Ta": 80}, "in_r²SCAN_without_spin": {"density_g_cm3": 15.5, "one_cell's_rough_bulk_modulus_GPa": 220, "states_at_the_Fermi_level_per_eV_and_atom": 0.56, "mean_Bader_charges_e": {"N": -1.79, "Ta": 0.45}}}, "over_the_voids": {"solution_energy_eV": {"count": 6, "mean": {"r²SCAN": 1.11, "PBEsol": 1.03, "RPBE": 1.29}, "r²SCAN's_range": [0.48, 1.85], "r²SCAN's_standard_error": 0.21, "methods'_agreement_beyond_0.05_eV": {"on_each_member's_sign": {"agree": 6, "disagree": 0}, "on_each_pair's_order": {"agree": 14, "disagree": 1}}}, "barrier_eV": {"count": 6, "mean": {"r²SCAN": 2.51, "PBEsol": 2.42, "RPBE": 2.28}, "r²SCAN's_range": [1.41, 3.87], "r²SCAN's_standard_error": 0.34, "methods'_agreement_beyond_0.05_eV": {"on_each_member's_sign": {"agree": 6, "disagree": 0}, "on_each_pair's_order": {"agree": 14, "disagree": 0, "too_close_to_tell": 1}}}, "top_over_the_element_eV": {"count": 6, "mean": {"r²SCAN": 3.62, "PBEsol": 3.44, "RPBE": 3.57}, "r²SCAN's_range": [2.96, 4.35], "r²SCAN's_standard_error": 0.25, "methods'_agreement_beyond_0.05_eV": {"on_each_member's_sign": {"agree": 6, "disagree": 0}, "on_each_pair's_order": {"agree": 14, "disagree": 0, "too_close_to_tell": 1}}}}, "voids": [{"cell": 1, "solution_energy_eV": {"r²SCAN": 1.06, "PBEsol": 0.95, "RPBE": 1.2}, "barrier_eV": {"r²SCAN": 1.9, "PBEsol": 1.91, "RPBE": 1.71}, "top_over_the_element_eV": {"r²SCAN": 2.97, "PBEsol": 2.85, "RPBE": 2.91}, "end_over_start_eV": {"r²SCAN": 1.08, "PBEsol": 1.07, "RPBE": 1.03}, "log10_of_the_hop's_rate_per_s": {"100 °C": {"r²SCAN": -12.8, "PBEsol": -12.9, "RPBE": -10.3, "spread": 2.6}, "400 °C": {"r²SCAN": -1.1, "PBEsol": -1.1, "RPBE": 0.3, "spread": 1.4}}, "in_r²SCAN": {"start's_distance_from_the_void_Å": 0.7, "at_the_start": {"neighbours": {"Ta": {"count": 11, "shortest_Å": 2.73, "mean_Å": 2.99}}, "charge_e": -0.93, "volume_Å³": 23.6, "moment_μB": 0.0, "atoms_near": "Ta -1.36 -2.22 0.82; Ta 1.43 2.28 0.72; Ta 2.73 -0.33 -0.46; Ta -1.51 2.42 -0.18; Ta -1.24 0.17 -2.58; Ta 1.16 -1.03 2.58; Ta -3.01 -0.07 -0.36; Ta 0.62 -1.98 -2.22; Ta 1.48 -2.80 0.25; Ta -1.54 0.45 2.79; N -2.76 1.24 1.18; N 2.18 -0.37 -2.50; Ta 1.03 2.32 -2.20; N -0.91 -1.63 2.85; N 0.22 3.51 -0.57"}, "host_atoms_displaced_over_1_Å_at_the_start": {"N": 3}, "rise_in_the_cell's_pressure_on_insertion_GPa": 3.39, "estimated_change_at_a_relaxed_volume_eV": {"solution_energy": -0.25, "barrier": -0.23}, "at_the_top": {"neighbours": {"Ta": {"count": 9, "shortest_Å": 2.7, "mean_Å": 3.08}}, "charge_e": -0.73, "volume_Å³": 26.2, "moment_μB": 0.0, "atoms_near": "Ta 0.42 2.66 0.23; Ta 0.03 -1.10 2.51; N -0.40 0.25 -2.80; Ta 1.14 -2.47 -0.80; Ta 1.58 0.26 -2.45; Ta -2.39 -1.80 0.33; Ta 2.09 0.87 2.29; Ta -0.65 -1.93 -2.67; Ta -2.32 2.38 -0.54; N -2.04 -1.58 2.40"}, "moving_most_across_the_top": "the guest", "at_the_end": {"neighbours": {"Ta": {"count": 9, "shortest_Å": 2.81, "mean_Å": 2.99}}, "charge_e": -0.91, "volume_Å³": 26.4, "moment_μB": 0.0}, "jump_Å": 2.5, "neighbours_left_behind": 6, "other_atoms_that_moved_over_1_Å": ["Ta 2.3", "Ta 1.5", "N 1.5"], "band": [[0.0, 0.0], [0.3, 0.74], [0.6, 0.75], [0.7, 1.71], [1.1, 1.96], [2.3, 1.65], [2.5, 1.23]], "other_bands'_tops_eV": ["1.96", "2.08 (unfinished)", "4.61 (unfinished)"], "moved_with_spin": false, "rise_in_the_cell's_pressure_from_start_to_top_GPa": 1.31}}, {"cell": 1, "solution_energy_eV": {"r²SCAN": 0.48, "PBEsol": 0.24, "RPBE": 0.72}, "barrier_eV": {"r²SCAN": 3.87, "PBEsol": 3.88, "RPBE": 3.68}, "top_over_the_element_eV": {"r²SCAN": 4.35, "PBEsol": 4.12, "RPBE": 4.4}, "end_over_start_eV": {"r²SCAN": 2.48, "PBEsol": 2.3, "RPBE": 2.41}, "log10_of_the_hop's_rate_per_s": {"100 °C": {"r²SCAN": -39.4, "PBEsol": -39.5, "RPBE": -36.8, "spread": 2.7}, "400 °C": {"r²SCAN": -15.9, "PBEsol": -15.9, "RPBE": -14.4, "spread": 1.5}}, "in_r²SCAN": {"start's_distance_from_the_void_Å": 0.9, "at_the_start": {"neighbours": {"Ta": {"count": 12, "shortest_Å": 2.75, "mean_Å": 3.09}}, "charge_e": -0.79, "volume_Å³": 24.1, "moment_μB": 0.0, "atoms_near": "Ta -2.20 1.65 -0.01; Ta 1.26 -0.07 2.52; Ta 1.75 0.18 -2.27; Ta 1.62 2.43 -0.30; Ta -2.28 -1.89 0.16; N -0.35 -2.98 -0.03; Ta -0.71 1.75 -2.37; Ta 1.93 -2.35 -0.26; Ta 3.07 0.09 0.37; Ta -1.72 -0.35 2.68; Ta -0.46 2.83 1.82; Ta -0.22 -2.70 -2.12; Ta -0.26 -2.89 2.06"}, "host_atoms_displaced_over_1_Å_at_the_start": {"N": 2, "Ta": 2}, "rise_in_the_cell's_pressure_on_insertion_GPa": 2.13, "estimated_change_at_a_relaxed_volume_eV": {"solution_energy": -0.1, "barrier": -0.16}, "at_the_top": {"neighbours": {"Ta": {"count": 9, "shortest_Å": 2.61, "mean_Å": 2.92}}, "charge_e": -0.86, "volume_Å³": 23.8, "moment_μB": 0.0, "atoms_near": "Ta -0.23 2.60 -0.02; Ta 0.56 -2.57 -0.11; Ta -2.68 0.28 0.23; Ta 2.71 0.57 0.05; Ta -1.29 -1.39 2.19; Ta 0.09 -0.33 -2.96; Ta -0.96 1.37 2.52; N 2.58 -1.69 -0.34; N 0.50 -2.60 1.97; Ta -1.90 1.49 -2.26; N -2.38 2.32 -0.31; Ta 1.80 1.64 -2.36"}, "moving_most_across_the_top": "the guest", "at_the_end": {"neighbours": {"Ta": {"count": 11, "shortest_Å": 2.73, "mean_Å": 2.99}}, "charge_e": -0.9, "volume_Å³": 23.8, "moment_μB": 0.0}, "jump_Å": 3.74, "neighbours_left_behind": 9, "other_atoms_that_moved_over_1_Å": ["Ta 2.7", "Ta 1.4", "Ta 1.1"], "band": [[0.0, 0.0], [0.5, 0.49], [0.9, 1.77], [1.6, 3.32], [2.2, 3.97], [2.7, 3.8], [3.1, 3.48], [3.6, 3.22], [3.8, 3.11], [3.8, 2.82], [3.7, 2.48]], "other_bands'_tops_eV": ["3.97", "4.09", "4.29 (unfinished)", "5.11 (unfinished)", "5.42 (unfinished)", "5.82 (unfinished)"], "moved_with_spin": false, "rise_in_the_cell's_pressure_from_start_to_top_GPa": 1.32}}, {"cell": 2, "solution_energy_eV": {"r²SCAN": 1.85, "PBEsol": 1.64, "RPBE": 1.92}, "barrier_eV": {"r²SCAN": 2.41, "PBEsol": 2.24, "RPBE": 2.16}, "top_over_the_element_eV": {"r²SCAN": 4.26, "PBEsol": 3.88, "RPBE": 4.08}, "end_over_start_eV": {"r²SCAN": 2.05, "PBEsol": 2.06, "RPBE": 1.96}, "log10_of_the_hop's_rate_per_s": {"100 °C": {"r²SCAN": -19.6, "PBEsol": -17.3, "RPBE": -16.2, "spread": 3.4}, "400 °C": {"r²SCAN": -4.9, "PBEsol": -3.6, "RPBE": -3.0, "spread": 1.9}}, "in_r²SCAN": {"start's_distance_from_the_void_Å": 0.4, "at_the_start": {"neighbours": {"Ta": {"count": 10, "shortest_Å": 2.7, "mean_Å": 3.03}}, "charge_e": -0.77, "volume_Å³": 23.1, "moment_μB": 0.0, "atoms_near": "Ta -1.86 -1.86 -0.62; Ta -2.40 1.12 0.89; Ta 2.35 1.09 -1.05; Ta -0.11 2.70 -0.73; Ta 1.56 -1.82 -1.45; Ta 2.20 -0.83 1.61; N 1.29 -0.04 -2.55; N -1.02 1.23 2.43; Ta -0.81 -1.00 2.67; N 2.44 1.18 1.46; N -2.68 -1.05 1.55; N -2.13 -0.54 -2.70; Ta 0.92 1.26 3.12; Ta -0.33 -1.03 -3.37; N 0.97 -2.35 2.49"}, "host_atoms_displaced_over_1_Å_at_the_start": {"N": 1}, "rise_in_the_cell's_pressure_on_insertion_GPa": 3.17, "estimated_change_at_a_relaxed_volume_eV": {"solution_energy": -0.23, "barrier": -0.27}, "at_the_top": {"neighbours": {"Ta": {"count": 10, "shortest_Å": 2.63, "mean_Å": 3.2}}, "charge_e": -0.6, "volume_Å³": 26.4, "moment_μB": 0.0, "atoms_near": "Ta 1.28 1.97 -1.17; Ta -1.23 -0.31 2.41; Ta -0.50 -2.78 -0.51; Ta -0.87 0.72 -2.85; N -1.60 -2.32 1.62; N -0.86 -1.55 -2.76; Ta 1.84 0.14 2.82; Ta -1.29 3.11 -0.48; Ta 0.58 2.49 2.24; Ta -2.63 -1.25 -1.78; Ta -3.43 0.94 -0.13; Ta 3.41 0.02 -1.06; N 3.38 0.04 1.20"}, "moving_most_across_the_top": "the guest", "at_the_end": {"neighbours": {"Ta": {"count": 9, "shortest_Å": 2.68, "mean_Å": 2.97}}, "charge_e": -0.9, "volume_Å³": 25.9, "moment_μB": 0.0}, "jump_Å": 2.41, "neighbours_left_behind": 7, "other_atoms_that_moved_over_1_Å": ["Ta 1.7", "N 1.5", "Ta 1.3", "Ta 1.1"], "band": [[0.0, 0.0], [0.1, 0.69], [0.1, 0.32], [0.2, 0.5], [0.2, 0.55], [0.2, 0.67], [0.4, 1.32], [0.8, 2.1], [1.5, 2.41], [2.0, 2.23], [2.4, 2.01]], "other_bands'_tops_eV": ["2.56 (unfinished)", "2.87 (unfinished)", "3.17 (unfinished)"], "moved_with_spin": false, "rise_in_the_cell's_pressure_from_start_to_top_GPa": 1.54}}, {"cell": 2, "solution_energy_eV": {"r²SCAN": 0.78, "PBEsol": 0.79, "RPBE": 1.05}, "barrier_eV": {"r²SCAN": 2.75, "PBEsol": 2.51, "RPBE": 2.43}, "top_over_the_element_eV": {"r²SCAN": 3.53, "PBEsol": 3.3, "RPBE": 3.48}, "end_over_start_eV": {"r²SCAN": 2.13, "PBEsol": 1.97, "RPBE": 2.03}, "log10_of_the_hop's_rate_per_s": {"100 °C": {"r²SCAN": -24.2, "PBEsol": -21.0, "RPBE": -19.9, "spread": 4.3}, "400 °C": {"r²SCAN": -7.4, "PBEsol": -5.7, "RPBE": -5.1, "spread": 2.3}}, "in_r²SCAN": {"start's_distance_from_the_void_Å": 0.3, "at_the_start": {"neighbours": {"Ta": {"count": 10, "shortest_Å": 2.67, "mean_Å": 2.86}}, "charge_e": -1.07, "volume_Å³": 22.5, "moment_μB": 0.0, "atoms_near": "Ta -2.41 -0.67 0.92; Ta 2.09 -0.07 -1.70; Ta -0.31 -2.44 -1.28; Ta -0.93 2.13 1.54; Ta 2.20 1.15 1.36; Ta 1.72 -1.95 1.16; Ta -2.25 1.45 -1.00; Ta 0.74 2.71 -0.55; Ta 0.42 -0.26 3.07; Ta -0.33 1.02 -3.00; N 1.63 -2.20 -2.31"}, "host_atoms_displaced_over_1_Å_at_the_start": {}, "rise_in_the_cell's_pressure_on_insertion_GPa": 3.01, "estimated_change_at_a_relaxed_volume_eV": {"solution_energy": -0.21, "barrier": -0.2}, "at_the_top": {"neighbours": {"Ta": {"count": 10, "shortest_Å": 2.7, "mean_Å": 3.0}}, "charge_e": -0.77, "volume_Å³": 23.5, "moment_μB": 0.0, "atoms_near": "Ta 0.85 1.79 -1.83; Ta -1.87 -1.91 -0.51; Ta 1.32 -1.23 2.08; Ta -1.65 0.31 -2.26; Ta 2.82 0.38 -0.02; Ta 0.71 1.68 2.36; Ta -1.61 -0.32 2.51; N -2.92 -1.14 1.15; Ta -1.90 2.40 1.42; Ta -3.32 0.65 0.07; Ta 2.15 -2.62 -0.08"}, "moving_most_across_the_top": "the guest", "at_the_end": {"neighbours": {"Ta": {"count": 11, "shortest_Å": 2.73, "mean_Å": 2.96}}, "charge_e": -0.93, "volume_Å³": 23.5, "moment_μB": 0.0}, "jump_Å": 2.28, "neighbours_left_behind": 4, "other_atoms_that_moved_over_1_Å": ["Ta 2.5", "Ta 2.2"], "band": [[0.0, 0.0], [0.1, 0.78], [0.2, 1.38], [0.5, 2.24], [0.6, 2.79], [0.8, 2.69], [0.9, 2.62], [1.5, 2.8], [2.1, 2.49], [2.3, 2.21]], "other_bands'_tops_eV": ["3.29", "3.55", "3.09 (unfinished)", "3.50 (unfinished)", "4.36 (unfinished)"], "moved_with_spin": false, "rise_in_the_cell's_pressure_from_start_to_top_GPa": 1.23}}, {"cell": 3, "took_the_site_of_a_host_atom": "Ta", "solution_energy_eV": {"r²SCAN": 0.92, "PBEsol": 1.07, "RPBE": 1.17}, "barrier_eV": {"r²SCAN": 2.74, "PBEsol": 2.58, "RPBE": 2.43}, "top_over_the_element_eV": {"r²SCAN": 3.66, "PBEsol": 3.66, "RPBE": 3.6}, "end_over_start_eV": {"r²SCAN": 0.3, "PBEsol": 0.18, "RPBE": 0.18}, "log10_of_the_hop's_rate_per_s": {"100 °C": {"r²SCAN": -24.1, "PBEsol": -22.0, "RPBE": -19.9, "spread": 4.2}, "400 °C": {"r²SCAN": -7.3, "PBEsol": -6.2, "RPBE": -5.0, "spread": 2.3}}, "in_r²SCAN": {"start's_distance_from_the_void_Å": 2.6, "at_the_start": {"neighbours": {"Ta": {"count": 10, "shortest_Å": 2.79, "mean_Å": 3.02}}, "charge_e": -0.85, "volume_Å³": 25.7, "moment_μB": 0.0, "atoms_near": "Ta -1.09 -1.49 2.09; N -0.72 1.80 -2.18; Ta 2.82 0.71 -0.34; Ta -2.52 1.12 1.04; Ta 0.13 -2.88 -0.70; Ta -2.51 -1.55 -0.40; Ta 0.67 2.70 -1.15; Ta 0.89 0.27 -2.87; Ta 1.79 -1.57 1.93; N 2.59 0.62 1.77; Ta 1.42 2.42 1.57; N 2.69 -0.72 -1.74; Ta -2.17 0.46 -2.46; N 0.30 -3.09 1.43"}, "host_atoms_displaced_over_1_Å_at_the_start": {"N": 4, "Ta": 3}, "rise_in_the_cell's_pressure_on_insertion_GPa": 3.82, "estimated_change_at_a_relaxed_volume_eV": {"solution_energy": -0.32, "barrier": -0.15}, "at_the_top": {"neighbours": {"N": {"count": 1, "shortest_Å": 2.6, "mean_Å": 2.6}, "Ta": {"count": 10, "shortest_Å": 2.66, "mean_Å": 3.03}}, "charge_e": -0.71, "volume_Å³": 24.0, "moment_μB": 0.0, "atoms_near": "N 0.51 1.24 -2.23; Ta 1.65 0.34 2.06; Ta -0.75 -2.45 -1.00; Ta -2.29 0.62 1.43; Ta -1.11 0.02 -2.62; Ta 0.01 -2.05 2.08; Ta 1.88 2.06 -0.94; Ta -0.10 2.95 1.19; Ta 1.91 -0.45 -2.69; Ta -0.83 2.83 -1.68; Ta 2.06 -2.82 -0.53"}, "moving_most_across_the_top": "the guest", "at_the_end": {"neighbours": {"Ta": {"count": 11, "shortest_Å": 2.92, "mean_Å": 3.11}}, "charge_e": -0.8, "volume_Å³": 26.2, "moment_μB": 0.0}, "jump_Å": 2.68, "neighbours_left_behind": 5, "other_atoms_that_moved_over_1_Å": ["Ta 2.5", "Ta 2.2", "Ta 2.1", "Ta 1.9"], "band": [[0.0, 0.0], [0.2, 0.12], [0.8, 0.43], [0.1, 0.09], [0.2, 0.31], [0.4, 0.59], [0.5, 1.86], [1.2, 2.87], [2.0, 1.56], [2.4, 0.67], [2.7, 0.5]], "other_bands'_tops_eV": ["3.14", "3.94", "3.87 (unfinished)"], "proposed_paths_that_gave_no_band": 1, "moved_with_spin": false, "rise_in_the_cell's_pressure_from_start_to_top_GPa": 0.81}}, {"cell": 3, "solution_energy_eV": {"r²SCAN": 1.55, "PBEsol": 1.49, "RPBE": 1.68}, "barrier_eV": {"r²SCAN": 1.41, "PBEsol": 1.37, "RPBE": 1.3}, "top_over_the_element_eV": {"r²SCAN": 2.96, "PBEsol": 2.86, "RPBE": 2.98}, "end_over_start_eV": {"r²SCAN": 0.8, "PBEsol": 0.82, "RPBE": 0.79}, "log10_of_the_hop's_rate_per_s": {"100 °C": {"r²SCAN": -6.2, "PBEsol": -5.6, "RPBE": -4.6, "spread": 1.6}, "400 °C": {"r²SCAN": 2.6, "PBEsol": 2.9, "RPBE": 3.4, "spread": 0.8}}, "in_r²SCAN": {"start's_distance_from_the_void_Å": 1.5, "at_the_start": {"neighbours": {"Ta": {"count": 9, "shortest_Å": 2.79, "mean_Å": 3.05}}, "charge_e": -0.87, "volume_Å³": 26.2, "moment_μB": 0.0, "atoms_near": "Ta 0.63 -0.86 2.58; Ta -1.52 -0.92 -2.17; Ta 2.02 0.93 -1.75; Ta -2.11 1.75 0.89; Ta 1.10 -2.38 -1.26; Ta 1.89 1.79 1.48; N -0.08 2.73 1.39; Ta 0.21 3.24 -0.67; Ta -1.62 -2.74 1.34; N -0.24 -3.47 -0.06; Ta 2.98 -1.33 1.28"}, "host_atoms_displaced_over_1_Å_at_the_start": {"N": 1, "Ta": 2}, "rise_in_the_cell's_pressure_on_insertion_GPa": 3.88, "estimated_change_at_a_relaxed_volume_eV": {"solution_energy": -0.33, "barrier": -0.04}, "at_the_top": {"neighbours": {"Ta": {"count": 11, "shortest_Å": 2.73, "mean_Å": 3.03}}, "charge_e": -0.89, "volume_Å³": 24.9, "moment_μB": 0.0, "atoms_near": "Ta -0.84 -2.30 -1.21; Ta 0.49 2.22 -1.53; Ta 1.92 -0.35 2.02; Ta 0.15 2.52 1.38; Ta -0.91 0.25 2.82; Ta -2.65 0.51 -1.37; Ta 1.93 -2.36 -0.61; N -1.99 -2.41 0.40; Ta -0.27 -2.70 1.63; Ta 3.11 0.75 -0.25; Ta 2.01 -0.14 -2.62; Ta -0.68 0.18 -3.25"}, "moving_most_across_the_top": "Ta, 3.0 Å from the guest", "at_the_end": {"neighbours": {"Ta": {"count": 11, "shortest_Å": 2.73, "mean_Å": 2.97}}, "charge_e": -0.97, "volume_Å³": 23.8, "moment_μB": 0.0}, "jump_Å": 2.19, "neighbours_left_behind": 3, "other_atoms_that_moved_over_1_Å": ["Ta 1.6", "Ta 1.2"], "band": [[0.0, 0.0], [0.0, 0.1], [0.3, 0.18], [0.6, 0.46], [0.9, 0.85], [1.3, 1.17], [1.8, 1.32], [1.9, 1.37], [2.1, 1.05], [2.2, 0.75]], "other_bands'_tops_eV": ["3.70", "3.08 (unfinished)"], "moved_with_spin": false, "rise_in_the_cell's_pressure_from_start_to_top_GPa": 0.23}}], "run_times": ["a search for paths on the learned potential PET-MAD-S 1.6 (101 atoms): 2,818 s on 16 vCPUs (AMD EPYC).", "r²SCAN relaxations and elastic bands in our DFT code, for a guest in a void, 17 runs (101 atoms): 48 to 230 s each on one H100.", "searches for saddles and their ends with a learned potential, and not DFT, 8 runs (101 atoms): 9 to 86 s each on one shared H100.", "searches for lower electronic states, and single points in r²SCAN, PBEsol and RPBE, in our DFT code, 7 runs (100 to 101 atoms): 65 to 163 s each on one H100.", "a search for paths on the learned potential PET-MAD-S 1.6, 3 runs (101 atoms): 1,562 to 1,982 s each on 4 vCPUs (AMD EPYC).", "r²SCAN relaxation of an element's crystal in our DFT code (2 atoms): 18 s on 8 vCPUs (AMD EPYC).", "PBEsol relaxation of an element's crystal in our DFT code (2 atoms): 12 s on 8 vCPUs (AMD EPYC).", "RPBE relaxation of an element's crystal in our DFT code (2 atoms): 13 s on 8 vCPUs (AMD EPYC).", "searches for lower electronic states, and single points in r²SCAN, PBEsol and RPBE, in our DFT code, 2 runs (100 atoms): 51 to 53 s each on one H200."]}